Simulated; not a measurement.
{"series": "Exchange of Cp in SrCp2 with a co-reactant, in the gas", "what_changes": "the co-reactant", "about": "These values are gathered from the members' own records, and the series may have further members that aren't given here. A pair of members is compared in the methods that have both. The methods disagree on it if two put it in opposite orders, each by more than any stated margin, and it's otherwise too close to tell if one is within that margin. Signs are counted likewise. A percentage is null where the mean size is within the margin. Agreement between methods doesn't show that they're right.", "quantities": [{"quantity": "the reaction's enthalpy at 298 K, in kJ/mol", "methods_and_checks": ["Single points, in Gaussian bases, on PBE0-D3(BJ) structures, with shared vibrational and spin–orbit terms. CCSD(T) is in a triple-zeta basis, with MP2's correction to quadruple zeta. A member may never have been made. The check that follows covers only the members that are marked as within it. On 30 measured exchange enthalpies (nearly all the mean, per ligand, of replacing all of a centre's halides, methyls or hydrides with HF or water), ωB97M-V is off by a mean of 5 kJ/mol (11%), and passes the marks that were set beforehand."], "members": [{"member": "HF, which leaves F on the centre and gives H–Cp", "ωB97M-V": 0.9, "PBE0-D3(BJ)": 3.4, "r²SCAN-D4": -3.6, "ωB97M(2)": 5.4, "CCSD(T)": 8.8}, {"member": "NH3, which leaves NH2 on the centre and gives H–Cp", "ωB97M-V": 156.4, "PBE0-D3(BJ)": 158.1, "r²SCAN-D4": 156.6, "ωB97M(2)": 160.6, "CCSD(T)": 157.6}, {"member": "H2O, which leaves OH on the centre and gives H–Cp", "ωB97M-V": 65.8, "PBE0-D3(BJ)": 69.5, "r²SCAN-D4": 64.2, "ωB97M(2)": 68.7, "CCSD(T)": 68.6}], "agreement": {"margin": 4.0, "all methods": {"on_each_member's_sign": {"agree": 2, "disagree": 0, "too_close_to_tell": 1}, "on_each_pair's_order": {"agree": 3, "disagree": 0}}, "PBE0-D3(BJ) against ωB97M-V": {"on_each_member's_sign": {"agree": 2, "disagree": 0, "too_close_to_tell": 1}, "on_each_pair's_order": {"agree": 3, "disagree": 0}, "mean_difference": 2.63, "mean_absolute_difference_as_percent_of_the_mean_size": 3.5, "mean_absolute_difference_in_changes_between_members_as_percent_of_their_mean_size": 1.3}, "r²SCAN-D4 against ωB97M-V": {"on_each_member's_sign": {"agree": 2, "disagree": 0, "too_close_to_tell": 1}, "on_each_pair's_order": {"agree": 3, "disagree": 0}, "mean_difference": -1.97, "mean_absolute_difference_as_percent_of_the_mean_size": 2.8, "mean_absolute_difference_in_changes_between_members_as_percent_of_their_mean_size": 3.0}, "ωB97M(2) against ωB97M-V": {"on_each_member's_sign": {"agree": 2, "disagree": 0, "too_close_to_tell": 1}, "on_each_pair's_order": {"agree": 3, "disagree": 0}, "mean_difference": 3.87, "mean_absolute_difference_as_percent_of_the_mean_size": 5.2, "mean_absolute_difference_in_changes_between_members_as_percent_of_their_mean_size": 1.0}, "CCSD(T) against ωB97M-V": {"on_each_member's_sign": {"agree": 2, "disagree": 0, "too_close_to_tell": 1}, "on_each_pair's_order": {"agree": 3, "disagree": 0}, "mean_difference": 3.97, "mean_absolute_difference_as_percent_of_the_mean_size": 5.3, "mean_absolute_difference_in_changes_between_members_as_percent_of_their_mean_size": 4.3}}}, {"quantity": "the saddle point's enthalpy over the separate reactants at 298 K, in kJ/mol", "methods_and_checks": ["Single points, in Gaussian bases, on PBE0-D3(BJ) structures, with shared vibrational and spin–orbit terms. CCSD(T) is in a triple-zeta basis, with MP2's correction to quadruple zeta. A member may never have been made. The check that follows covers only the members that are marked as within it. A check on 9 measured activation energies (of β-hydride elimination from alkyls of B, Al and Ga, and of the decay of SiH4, Si2H6 and GeH4) missed its marks, as only 5 gave a saddle in PBE0. With ωB97M-V added for such saddles, 9 of the same cases give one, and ωB97M-V is off by a mean of 10 kJ/mol (6.3%), and most on Si2H6, whose saddle lies under its products. Its changes between like molecules are 83% off, and too few are clear for a verdict. Any complex of the two reactants isn't calculated here. Where a Lewis acid meets a base such as NH3 or H2O, the barrier from their complex can be higher by 100 kJ/mol or more."], "members": [{"member": "HF, which leaves F on the centre and gives H–Cp", "note": "The saddle lies below the separate reactants, which first bind to each other. In enthalpy the saddle lies below the separate products, so parting those takes more than this barrier.", "ωB97M-V": -35.2, "PBE0-D3(BJ)": -42.9, "r²SCAN-D4": -59.1, "ωB97M(2)": -32.7, "CCSD(T)": -31.4}, {"member": "NH3, which leaves NH2 on the centre and gives H–Cp", "note": "PBE0-D3(BJ) gave no saddle here that could be followed down to both sides, so for this barrier the structures and vibrations of the saddle and the reactants are ωB97M-V's. In enthalpy the saddle lies below the separate products, so parting those takes more than this barrier.", "ωB97M-V": 96.0, "PBE0-D3(BJ)": 85.0, "r²SCAN-D4": 72.9, "ωB97M(2)": 96.7, "CCSD(T)": 90.0}, {"member": "H2O, which leaves OH on the centre and gives H–Cp", "note": "In enthalpy the saddle lies below the separate products, so parting those takes more than this barrier.", "ωB97M-V": 19.9, "PBE0-D3(BJ)": 13.2, "r²SCAN-D4": -2.3, "ωB97M(2)": 19.9, "CCSD(T)": 16.7}], "agreement": {"margin": 4.0, "all methods": {"on_each_member's_sign": {"agree": 2, "disagree": 0, "too_close_to_tell": 1}, "on_each_pair's_order": {"agree": 3, "disagree": 0}}, "PBE0-D3(BJ) against ωB97M-V": {"on_each_member's_sign": {"agree": 3, "disagree": 0}, "on_each_pair's_order": {"agree": 3, "disagree": 0}, "mean_difference": -8.47, "mean_absolute_difference_as_percent_of_the_mean_size": 16.8, "mean_absolute_difference_in_changes_between_members_as_percent_of_their_mean_size": 3.3}, "r²SCAN-D4 against ωB97M-V": {"on_each_member's_sign": {"agree": 2, "disagree": 0, "too_close_to_tell": 1}, "on_each_pair's_order": {"agree": 3, "disagree": 0}, "mean_difference": -23.1, "mean_absolute_difference_as_percent_of_the_mean_size": 45.8, "mean_absolute_difference_in_changes_between_members_as_percent_of_their_mean_size": 1.3}, "ωB97M(2) against ωB97M-V": {"on_each_member's_sign": {"agree": 3, "disagree": 0}, "on_each_pair's_order": {"agree": 3, "disagree": 0}, "mean_difference": 1.07, "mean_absolute_difference_as_percent_of_the_mean_size": 2.1, "mean_absolute_difference_in_changes_between_members_as_percent_of_their_mean_size": 1.9}, "CCSD(T) against ωB97M-V": {"on_each_member's_sign": {"agree": 3, "disagree": 0}, "on_each_pair's_order": {"agree": 3, "disagree": 0}, "mean_difference": -1.8, "mean_absolute_difference_as_percent_of_the_mean_size": 8.6, "mean_absolute_difference_in_changes_between_members_as_percent_of_their_mean_size": 7.5}}}]}